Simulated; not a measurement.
{"formula": "ScNi2IrB", "space_group": "P4/mmm", "property": "Mössbauer parameters", "of": {"nucleus": "193Ir"}, "method": {"name": "r²SCAN", "program": "dft", "known_error": "These runs use the DFT code's usual PAW data, as the ground state did."}, "notes": ["The hyperfine field rests on the calculated magnetic order, leaves out its orbital and dipolar parts, which can be as large, and isn't given as a value. It has hardly been tested at this nucleus, and may be several times off.", "Spin–orbit coupling is left out, which can move the gradients at and beside Ir. In our tests it moved some heavy elements' by next to nothing, and Bi's in Bi₂Se₃ by over half.", "The gradients are those of the magnetic state, whose order, uneven filling of the orbitals or slight distortion can give a site a gradient or an asymmetry that the structure's symmetry forbids."], "caution": "The crystal's structure or ground state is in some doubt; see the notes after the results.", "structure": {"cell": {"a": 3.929, "c": 4.06}, "sites": [["Sc", "1a", 0, 0, 0], ["Ni", "2e", 0, 0.5, 0.5], ["Ir", "1c", 0.5, 0.5, 0], ["B", "1d", 0.5, 0.5, 0.5]], "relaxed_in": "r²SCAN", "starting_structure": "a calculated one from the Alexandria database"}, "values": {"sites": {"Ir": {"isomer_shift_mm_per_s": 0.83, "quadrupole_splitting_mm_per_s": -3.74, "Vzz_1e21_V_per_m2": -24.3, "asymmetry": 0, "Vzz_axis": "along c (towards a neighbouring B)", "contact_hyperfine_field_T": null}}}, "ground_state": {"method": "r²SCAN", "program": "dft", "energy_above_hull_meV_per_atom": 99, "magnetic_order": "antiferromagnetic"}, "notes_on_the_results": {"notes": ["The parameters are for atoms at rest. Velocities are for the γ ray of 73 keV. The splitting has the sign of eQVzz, for the ground level's tabulated quadrupole moment Q of +751 mb (Stone, IAEA, INDC(NDS)-0833, 2021).", "At Ir the calculation gives a contact hyperfine field of zero.", "By Löwdin's projections in the DFT code, Ir's d orbitals hold 8.02 electrons, and dxy + dx²−y² − (dxz + dyz)/2 − dz² is +0.43, with z along the axis of Vzz. These counts move charge from anions to cations, so they compare only between sites with like neighbours, and to about 0.03 electron. A positive imbalance makes Vzz more positive, but uneven p orbitals, which aren't counted, often outweigh it.", "The isomer shift is against Ir metal, from the density at the nucleus by a straight line that is fitted to the measured shifts of 7 sites. So few sites make the known error itself unsure, and five of them are complex ions, which we calculated in salts of our own choice.", "The remaining notes are on the crystal's structure and ground state.", "Only some starts reach its moments, and DFT often gives such a metal moments that the real one lacks, so this one's may not be real."]}, "run_times": {"this_property": ["r²SCAN single point with electric field gradients (5 atoms, 6,300 k-points, spin-polarised): 2.3 min on 4 vCPUs (Intel Xeon).", "r²SCAN single point with electric field gradients on a coarser k-mesh as a check (5 atoms, 2,816 k-points, spin-polarised): 89 s on 4 vCPUs (Intel Xeon).", "r²SCAN single point (5 atoms, 1,372 k-points, spin-polarised): 1.7 min on 4 vCPUs (Intel Xeon).", "Together these used 22 vCPU-minutes."]}}